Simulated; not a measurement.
{"formula": "Hf3ZrN", "space_group": "Cm", "property": "relaxed structure and formation energy", "method": {"name": "r²SCAN", "program": "dft", "known_error": "On compounds other than oxides and halides in our tests, it missed measured formation enthalpies by 0.06 eV per atom and volumes by 1.6% on average. Its competing phases and elements may have used one too. Put on one zero, their energies agreed within 0.13 meV per atom in nine of ten, but about one magnetic run in fifty ended in another state."}, "notes": ["A learned potential took the relaxation's first steps, and DFT finished it. No distortion of lower symmetry was looked for, except any that an order of spins or orbitals brings, so the crystal may be unstable against one.", "The values with spin–orbit coupling rest on a further run, with no atom moved. All the others leave it out.", "The hull is built from a list of measured and predicted phases of these elements, in the same method. Most of those were relaxed by a learned potential and then loosely by DFT, which in a few left the potential's cell as it was.", "In our tests the cohesive energies of 22 transition metals missed by 0.4 eV per atom on average, and a compound carries its elements' errors in proportion.", "The states at the Fermi level are averaged over about 0.1 eV.", "A label such as Hf1 counts that element's sites, in the structure's order.", "The formation energy is relative to hcp Hf, ω-Zr (lower in r²SCAN than its usual form) and N₂ molecules.", "Our list of phases has no other structure of this formula, so none was compared."], "structure": {"cell": {"a": 10.359, "b": 6.42, "c": 5.659, "beta": 90.04}, "sites": [["Hf", "2a", 0, 0, 0], ["Hf", "2a", 0.2444, 0, 0.6499], ["Hf", "4b", 0.2459, 0.2452, 0.1738], ["Hf", "4b", 0.4952, 0.2498, 0.4786], ["Zr", "2a", 0.4918, 0, 0.9968], ["Zr", "2a", 0.7466, 0, 0.6806], ["N", "2a", 0.1145, 0, 0.3294], ["N", "2a", 0.3757, 0, 0.3321]], "relaxed_in": "r²SCAN", "before_relaxation": {"source": "a calculated one from the Alexandria database", "space_group": "Cm", "cell": {"a": 10.378, "b": 6.446, "c": 5.655, "beta": 90.11}, "sites": [["Hf", "2a", 0, 0, 0], ["Hf", "2a", 0.2453, 0, 0.651], ["Hf", "4b", 0.247, 0.2436, 0.1718], ["Hf", "4b", 0.4964, 0.2497, 0.4796], ["Zr", "2a", 0.4939, 0, 0.9961], ["Zr", "2a", 0.7475, 0, 0.6759], ["N", "2a", 0.1153, 0, 0.3292], ["N", "2a", 0.3766, 0, 0.3337]]}}, "values": {"formation_energy_eV_per_atom": -0.808, "energy_above_hull_meV_per_atom": 39, "cohesive_energy_eV_per_atom": 6.72, "band_gap_eV": 0.0, "states_at_fermi_level_per_eV_per_atom": 0.3, "unenhanced_sommerfeld_coefficient_mJ_per_K2_per_mol_of_atoms": 0.72, "density_g_per_cm3": 11.31, "volume_Å3_per_atom": 18.82, "magnetic_order": "none", "formation_energy_with_spin_orbit_eV_per_atom": -0.809, "band_gap_with_spin_orbit_eV": 0.0, "states_at_fermi_level_with_spin_orbit_per_eV_per_atom": 0.31, "dimensions_of_bonding": 3, "is_polar": true, "nearest_neighbours_Å": {"Hf–N": 2.19, "Zr–N": 2.25, "Hf–Zr": 3.16}, "neighbours": {"Hf1": "1 N at 2.21 Å, 9 Hf at 3.15 to 3.36 Å and 3 Zr (1 at 3.19 and 2 at 3.21 Å)", "Hf2": "2 N at 2.26 Å (74° apart), 9 Hf at 3.12 to 3.36 Å and 3 Zr (2 at 3.21 and 1 at 3.23 Å)", "Hf3": "2 N at 2.26 Å (74° apart), 8 Hf at 3.10 to 3.36 Å and 4 Zr at 3.16 to 3.30 Å", "Hf4": "2 N at 2.19 and 2.20 Å (135° apart), 8 Hf at 3.10 to 3.36 Å and 4 Zr at 3.16 to 3.34 Å", "Zr1": "1 N at 2.25 Å, 11 Hf at 3.16 to 3.34 Å and 1 Zr at 3.19 Å", "Zr2": "11 Hf at 3.19 to 3.30 Å and 1 Zr at 3.19 Å [anticuboctahedron]", "N1": "6 Hf (2 at 2.20, 1 at 2.21 and 3 at 2.26 Å) [NHf₆ octahedron, angles 87 to 94°]", "N2": "5 Hf (2 at 2.19 and 3 at 2.26 Å) and 1 Zr at 2.25 Å [NHf₅Zr octahedron, angles 88 to 94°]"}, "lowest_mixture_of_other_formulas": [{"formula": "Hf3N", "space_group": "P6_322", "share_of_atoms": 0.7, "formation_energy_eV_per_atom": -1.051, "structure_is_from": "Alexandria"}, {"formula": "HfZr2", "space_group": "P6/mmm", "share_of_atoms": 0.225, "formation_energy_eV_per_atom": -0.03, "structure_is_from": "OQMD"}, {"formula": "Zr2N", "space_group": "P4_2/mnm", "share_of_atoms": 0.075, "formation_energy_eV_per_atom": -1.38, "structure_is_from": "the Materials Project"}], "energy_above_that_mixture_meV_per_atom": 39}, "notes_on_the_results": {"notes": ["The relaxed crystal is itself among the listed phases, one from Alexandria.", "No lower state came from starting with parallel spins."]}, "run_times": {"relaxation_and_ground_state": ["The learned potential PET-MAD, first guess at the structure, which DFT may not use (10 atoms): 9 s on 4 vCPUs (Intel Xeon).", "r²SCAN single point, 5 runs (10 atoms): from 22 s (180 k-points, light settings) to 2.0 min (504 k-points) on 4 vCPUs (Intel Xeon), summing to 4.6 min.", "r²SCAN relaxation (10 atoms, 192 k-points, 5 steps): 48 s on 4 vCPUs (Intel Xeon 6975P-C).", "r²SCAN single point with band energies (10 atoms, 240 k-points, bands at 331 k-points): 92 s on 4 vCPUs (Intel Xeon 6975P-C).", "r²SCAN single point with density of states (10 atoms, 90 k-points, 720-point k-mesh for the density of states): 1.9 min on 4 vCPUs (AMD EPYC 7R43).", "r²SCAN+SOC single point with density of states (10 atoms, 90 k-points, 720-point k-mesh for the density of states): 2.4 min on 16 vCPUs (AMD EPYC).", "Together these used 74 vCPU-minutes."]}}